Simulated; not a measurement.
{"formula": "DyFe3(BO3)4", "space_group": "P3_121", "property": "effective masses", "method": {"name": "r²SCAN+U without spin–orbit coupling or phonons, as the bare bands' conductivity masses, averaged over each edge's carriers at 300 K", "program": "Our DFT code and BoltzTraP2 26.3.1"}, "notes": ["A carrier's mass is the harmonic mean over directions.", "The distance to the next band is the least at one k-point, among the states within 0.1 eV of the edge.", "Real 4f levels, which are left out, can lie within the gap, and then take the place of a band edge.", "The moments are held in their order, which a real crystal may have lost at 300 K. Another order, even of nearly the same energy, can halve or double a heavy mass.", "Values are capped at 50 mₑ. A heavier mass is only rough, and the interpolation's noise can make it far too light.", "These masses can depend strongly on the U, and with the same U two codes differed by a quarter in one of our tests. Real carriers in such a crystal may hop as small polarons, which are left out.", "The remaining notes are on the crystal's structure and ground state.", "Dy is calculated as trivalent, with its 4f electrons held in the core, so their moment and levels are left out. Its PAW file is pslibrary's, regenerated with an added f projector that was set by agreement with VASP.", "In our tests on oxides, the gap in r²SCAN with a U missed measured ones by 0.5 eV on average, and was about as often too wide as too narrow.", "r²SCAN+U can choose the wrong magnetic order, or give one to a crystal that really has none."], "caution": "Some of these results are doubtful; see the notes after them.", "values": {"electron_mass_mₑ": "over 50", "electron_masses_by_direction_mₑ": {"in the ab plane": "over 50", "along c": "over 50"}, "electron_density_of_states_mass_mₑ": 23, "effective_density_of_conduction_states_at_300_K_per_cm3": 2.8e+21, "distance_to_the_next_conduction_band_of_its_spin_eV": 0.0, "hole_mass_mₑ": 4.5, "hole_masses_by_direction_mₑ": {"in the ab plane": 4.1, "along c": 5.8}, "hole_density_of_states_mass_mₑ": 4.4, "effective_density_of_valence_states_at_300_K_per_cm3": 2.3e+20, "distance_to_the_next_valence_band_of_its_spin_eV": 0.0}, "structure": {"cell": {"a": 9.523, "c": 7.568}, "sites": [["Dy", "3a", 0.336, 0, "1/3"], ["Fe", "3a", 0.8833, 0, "1/3"], ["Fe", "6c", 0.2102, 0.6629, 0.9861], ["B", "3b", 0.3317, 0, "5/6"], ["B", "3b", 0.7786, 0, "5/6"], ["B", "6c", 0.1282, 0.6784, 0.4818], ["O", "3b", 0.1877, 0, "5/6"], ["O", "3b", 0.9224, 0, "5/6"], ["O", "6c", 0.0038, 0.5301, 0.8531], ["O", "6c", 0.1234, 0.818, 0.5105], ["O", "6c", 0.1453, 0.4747, 0.1556], ["O", "6c", 0.1474, 0.7856, 0.1468], ["O", "6c", 0.2809, 0.7009, 0.4515]], "relaxed_in": "r²SCAN+U (U = 2.5 eV on Fe)", "starting_structure": "a calculated one from the Materials Project"}, "ground_state": {"method": "r²SCAN+U", "program": "our DFT code", "energy_above_hull_meV_per_atom": 19, "magnetic_order_without_4f_moments": "antiferromagnetic"}, "notes_on_the_results": {"notes": ["Electrons: 100 mₑ in the ab plane and 87 along c, with a harmonic mean of 96. Their density-of-states mass, with all bands and valleys, is 23.2 mₑ. At the edge's own wavevector, the next band of its spin lies 0.03 eV higher. Among the states within 0.1 eV of the edge, that vertical distance falls to zero.", "The magnetic cell is twice as large as the crystal's primitive cell. That folds the bands, so the next band can be the same one, brought from another wavevector."], "on_the_method": {"known_error": "We have no test on magnets or on bands as narrow as its electrons' and holes', whose masses depend strongly on the functional and the U, and whose real carriers often hop as small polarons."}}, "run_times": {"this_property": ["Our DFT code, r²SCAN+U single point with band energies, 10 runs (120 atoms, 36 k-points, spin-polarised): from 64 s (bands at 1 k-point) to 15 min (bands at 108 k-points) on 16 vCPUs (AMD EPYC), summing to 1.7 h.", "BoltzTraP2, band interpolation and Boltzmann transport (120 atoms, 82 bands, 152 irreducible k-points): 7 s on 4 vCPUs (AMD EPYC).", "Together these used 27 vCPU-hours."]}}